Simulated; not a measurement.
{"formula": "Ca3IrN3", "space_group": "Cmcm", "property": "phonon spectrum", "method": {"name": "harmonic phonons by finite displacements in r²SCAN", "program": "The DFT code for the forces and phonopy 4.13 for the interpolation, with our own scripts for the force constants and sums", "known_error": "In our tests on crystals that r²SCAN makes metals without moments, the entropy at 298 K was typically 2% from the measured one and at worst 13% too low (13 crystals), the highest optical frequency at Γ, without any longitudinal shift, typically 4% and at worst 14% (14), and the zone's boundary wasn't tested."}, "notes": ["The force constants are from frozen waves at 6 distinct wavevectors, on a superlattice that is at least 9 Å across.", "The electrons are smeared by 0.15 eV, which weakens any anomaly that comes from the Fermi surface.", "On a superlattice under 10 Å across the displacements may be off by 5% or more, since it has few of the long waves on which they rest.", "The sums over the modes are given whether or not the crystal survives to each temperature, and leave out anharmonicity, thermal expansion and the electrons' part.", "The k-points can move a metal's low modes far: in our tests a denser mesh raised one by half in one metal, and made a large imaginary one real in another.", "An instability that the Fermi surface causes between the calculated wavevectors could be missed, as could a weak one to a uniform strain.", "The Debye temperature is that of a Debye spectrum with the same mean frequency, and can lie far from the usual one, which rests on the sound waves.", "The dispersion's lines are in the reciprocal axes of the conventional cell, and run from Γ up to the wave that doubles the primitive cell. A point with * is interpolated, which is least sure for the lowest branches, and can make a real mode imaginary. On a superlattice under 10 Å across, a low mode with * can be off by half or more, as one was in our test of HfVGe.", "Wavevectors q are in the reciprocal axes of the conventional cell. After ≡ comes the shortest equivalent one.", "The values leave out spin–orbit coupling."], "structure": {"cell": {"a": 8.499, "b": 10.345, "c": 4.948}, "sites": [["Ca", "4c", 0, 0.1067, 0.25], ["Ca", "8g", 0.2136, 0.3841, 0.25], ["Ir", "4c", 0, 0.6953, 0.25], ["N", "4c", 0, 0.8798, 0.25], ["N", "8g", 0.2061, 0.6213, 0.25]], "relaxed_in": "r²SCAN", "starting_structure": "a calculated one from the Open Quantum Materials Database"}, "values": {"has_imaginary_modes": false, "highest_frequency_cm-1": 764, "optical_frequencies_at_gamma_cm-1": [75, 87, 114, 123, 128, 147, 159, 173, 182, 182, 183, 194, 195, 198, 201, 202, 226, 258, 259, 270, 292, 298, 300, 308, 332, 358, 369, 370, 370, 385, 405, 416, 417, 595, 610, 623, 626, 673, 764], "frequencies_at_zone_boundary_cm-1": {"q = (1, 0, 0) ≡ (0, 1, 0)": [64, 75, 83, 104, 110, 124, 126, 130, 147, 155, 159, 170, 182, 195, 198, 205, 211, 213, 224, 237, 242, 242, 243, 255, 257, 289, 342, 354, 361, 365, 369, 373, 375, 389, 412, 415, 570, 618, 655, 658, 664, 725], "q = (1/2, 1/2, 0)": [66, 70, 74, 76, 107, 107, 125, 137, 146, 154, 154, 180, 184, 188, 191, 192, 210, 211, 213, 229, 234, 261, 262, 270, 288, 300, 317, 322, 357, 368, 370, 372, 390, 396, 413, 416, 598, 612, 625, 643, 680, 737], "q = (0, 0, 1/2)": [88, 88, 89, 89, 108, 108, 133, 133, 163, 163, 176, 176, 191, 191, 196, 196, 212, 212, 225, 225, 232, 232, 288, 288, 298, 298, 312, 312, 361, 361, 382, 382, 427, 427, 428, 428, 601, 601, 620, 620, 708, 708], "q = (1/2, 1/2, 1/2)": [94, 94, 97, 97, 124, 124, 145, 145, 168, 168, 177, 177, 189, 189, 196, 196, 203, 203, 223, 223, 249, 249, 274, 274, 292, 292, 323, 323, 366, 366, 386, 386, 403, 403, 427, 427, 607, 607, 643, 643, 695, 695], "q = (1, 0, 1/2)": [99, 99, 112, 112, 122, 122, 155, 155, 165, 165, 182, 182, 189, 189, 202, 202, 219, 219, 220, 220, 227, 227, 266, 266, 272, 272, 346, 346, 364, 364, 374, 374, 396, 396, 429, 429, 615, 615, 666, 666, 673, 673]}, "dispersion_cm-1": {"(ζ, 0, 0)": {"ζ = 0": [0, 0, 0, 75, 87, 114, 123, 128, 147, 159, 173, 182, 182, 183, 194, 195, 198, 201, 202, 226, 258, 259, 270, 292, 298, 300, 308, 332, 358, 369, 370, 370, 385, 405, 416, 417, 595, 610, 623, 626, 673, 764], "ζ = 1/2*": [58, 61, 84, 96, 102, 108, 119, 128, 147, 153, 170, 175, 184, 191, 192, 197, 209, 209, 213, 217, 249, 256, 261, 266, 276, 300, 321, 330, 357, 367, 371, 373, 392, 393, 415, 415, 592, 614, 622, 660, 664, 741], "ζ = 1": [64, 75, 83, 104, 110, 124, 126, 130, 147, 155, 159, 170, 182, 195, 198, 205, 211, 213, 224, 237, 242, 242, 243, 255, 257, 289, 342, 354, 361, 365, 369, 373, 375, 389, 412, 415, 570, 618, 655, 658, 664, 725]}, "(0, ζ, 0)": {"ζ = 0": [0, 0, 0, 75, 87, 114, 123, 128, 147, 159, 173, 182, 182, 183, 194, 195, 198, 201, 202, 226, 258, 259, 270, 292, 298, 300, 308, 332, 358, 369, 370, 370, 385, 405, 416, 417, 595, 610, 623, 626, 673, 764], "ζ = 1/2*": [48, 48, 82, 86, 100, 112, 119, 127, 139, 157, 167, 171, 185, 189, 193, 197, 204, 211, 215, 225, 252, 257, 259, 272, 277, 302, 320, 349, 356, 367, 371, 372, 376, 399, 413, 417, 580, 622, 633, 643, 667, 747], "ζ = 1": [64, 75, 83, 104, 110, 124, 126, 130, 147, 155, 159, 170, 182, 195, 198, 205, 211, 213, 224, 237, 242, 242, 243, 255, 257, 289, 342, 354, 361, 365, 369, 373, 375, 389, 412, 415, 570, 618, 655, 658, 664, 725]}, "(0, 0, ζ)": {"ζ = 0": [0, 0, 0, 75, 87, 114, 123, 128, 147, 159, 173, 182, 182, 183, 194, 195, 198, 201, 202, 226, 258, 259, 270, 292, 298, 300, 308, 332, 358, 369, 370, 370, 385, 405, 416, 417, 595, 610, 623, 626, 673, 764], "ζ = 1/4*": [49, 51, 85, 86, 99, 108, 126, 145, 158, 166, 173, 174, 185, 190, 195, 196, 197, 203, 216, 227, 242, 250, 286, 289, 300, 300, 304, 326, 358, 362, 374, 374, 409, 415, 420, 422, 595, 614, 615, 625, 680, 745], "ζ = 1/2": [88, 88, 89, 89, 108, 108, 133, 133, 163, 163, 176, 176, 191, 191, 196, 196, 212, 212, 225, 225, 232, 232, 288, 288, 298, 298, 312, 312, 361, 361, 382, 382, 427, 427, 428, 428, 601, 601, 620, 620, 708, 708]}}, "density_of_states": {"bin_width_cm-1": 40, "percent_of_modes": [0, 3, 10, 8, 16, 12, 8, 6, 5, 11, 7, 0, 0, 0, 2, 6, 4, 2, 1, 0]}, "mean_frequency_cm-1": 295, "mean_frequency_by_element_cm-1": {"Ca": 209, "Ir": 140, "N": 433}, "debye_temperature_of_the_mean_frequency_K": 566, "widest_gap_cm-1": 139, "branch_groups": [{"branches": 36, "range_cm-1": [0, 431], "kinetic_energy_percent": {"Ca": 50, "N": 34, "Ir": 16}}, {"branches": 6, "range_cm-1": [570, 764], "kinetic_energy_percent": {"N": 93}}], "zero_point_energy_meV_per_atom": 54.9, "vibrational_free_energy_meV_per_atom": {"50 K": 55, "100 K": 53, "200 K": 42, "298 K": 22, "600 K": -77, "1000 K": -264}, "vibrational_entropy_J_per_K_mol_atoms": {"50 K": 1.4, "100 K": 5.9, "200 K": 15.4, "298 K": 23.0, "600 K": 38.6, "1000 K": 50.9}, "isochoric_heat_capacity_J_per_K_mol_atoms": {"50 K": 3.5, "100 K": 9.9, "200 K": 17.3, "298 K": 20.6, "600 K": 23.6, "1000 K": 24.5}, "isochoric_specific_heat_at_298_K_J_per_g_K": 0.407, "mean_on_site_force_constant_N_per_m": {"Ca": 114, "Ir": 399, "N": 177}, "rms_displacement_along_one_axis_at_298_K_Å": {"Ca": 0.081, "Ir": 0.066, "N": 0.084}, "rms_displacement_along_one_axis_at_0_K_Å": {"Ca": 0.048, "Ir": 0.029, "N": 0.059}, "rms_displacement_by_axis_at_298_K_Å": {"Ca": {"a": 0.079, "b": 0.086, "c": 0.078}, "Ir": {"a": 0.062, "b": 0.063, "c": 0.071}, "N": {"a": 0.082, "b": 0.089, "c": 0.082}}}, "ground_state": {"method": "r²SCAN", "program": "dft", "energy_above_hull_meV_per_atom": 0, "magnetic_order": "none"}, "notes_on_the_results": {"notes": ["The zone's boundary is listed only where a wave doubles the cell. The softest mode there has 63% of its kinetic energy on Ir, 22% on Ca and 15% on N, and moves the atoms mostly along a. N moves furthest."]}, "run_times": {"this_property": ["r²SCAN single point (14 atoms, 192 k-points): 24 s on 4 vCPUs (AMD EPYC).", "r²SCAN single point, 58 runs: from 15 s (14 atoms, 192 k-points) to 37 s (28 atoms, 96 k-points) on 16 vCPUs, summing to 27 min.", "phonopy, phonon spectrum and thermal properties from given force constants (14 atoms): 2 s on 4 vCPUs (AMD EPYC).", "phonopy, phonon density of states from given force constants (14 atoms): 2 s on 4 vCPUs (AMD EPYC).", "phonopy, phonon dispersion from given force constants (14 atoms): 2 s on 4 vCPUs (AMD EPYC).", "Together these used 7.2 vCPU-hours."]}}